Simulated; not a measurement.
{"formula": "LaPdIn4", "space_group": "Cmcm", "property": "electric field gradients and quadrupole couplings", "method": {"name": "r²SCAN", "program": "our DFT code", "known_error": "In our tests on 74 crystals, 83 quadrupole couplings of various elements lay typically 10% from the measured ones, and within 25% four times in five, though small ones can be far off."}, "notes": ["The gradients are for atoms at rest. Vzz is the tensor's principal value of largest size. A coupling is the size of eQVzz/h, for the isotope's tabulated quadrupole moment Q (Stone, IAEA, INDC(NDS)-0833, 2021). A site's number counts its element's sites in the structure's order.", "Spin–orbit coupling is left out, which can move the gradients at and beside In. In our tests it moved some heavy elements' by next to nothing, and Bi's in Bi₂Se₃ by over half.", "The gradient at Pd is what is left of large parts that cancel. In our repeats of gradients over 0.3 × 10²¹ V/m² that passed our other checks, our DFT code's and VASP's sizes differed by over a quarter at 3 of 36 sites of Pd and 12 of 55 of Pt."], "caution": "Some of these results are doubtful; see the notes after them.", "values": {"sites": {"La": {"Vzz_1e21_V_per_m2": 7.14, "asymmetry": 0.12, "isotope": "139La", "quadrupole_coupling_size_MHz": 35.6, "highest_NQR_line_MHz": 7.61}, "Pd": {"Vzz_1e21_V_per_m2": 1.52, "asymmetry": 0.56, "isotope": "105Pd", "quadrupole_coupling_size_MHz": 24.3, "highest_NQR_line_MHz": 6.92}, "In1": {"Vzz_1e21_V_per_m2": 8.17, "asymmetry": 0.86, "Vzz_axis": "at 60° to its shortest bond (to In)", "isotope": "115In", "quadrupole_coupling_size_MHz": 152, "highest_NQR_line_MHz": 23.8}, "In2": {"Vzz_1e21_V_per_m2": -15.2, "asymmetry": 0.22, "Vzz_axis": "along b (towards a neighbouring Pd)", "isotope": "115In", "quadrupole_coupling_size_MHz": 284, "highest_NQR_line_MHz": 47.1}, "In3": {"Vzz_1e21_V_per_m2": 8.67, "asymmetry": 0.97, "isotope": "115In", "quadrupole_coupling_size_MHz": 162, "highest_NQR_line_MHz": 24.8}}}, "structure": {"cell": {"a": 4.593, "b": 17.072, "c": 7.385}, "sites": [["La", "4c", 0, 0.3809, 0.25], ["Pd", "4c", 0, 0.725, 0.25], ["In", "4a", 0, 0, 0], ["In", "4c", 0, 0.5699, 0.25], ["In", "8f", 0, 0.1844, 0.05]], "relaxed_in": "r²SCAN", "starting_structure": "a calculated one from the Open Quantum Materials Database"}, "ground_state": {"method": "r²SCAN", "program": "our DFT code", "energy_above_hull_meV_per_atom": 0, "magnetic_order": "none"}, "notes_on_the_results": {"notes": ["By Löwdin's projections, In1's p orbital along the axis of Vzz holds 0.58 electrons, and the two across it 0.70 each on average; In2's p orbital along the axis of Vzz holds 0.76 electrons, and the two across it 0.60 each on average; In3's p orbital along the axis of Vzz holds 0.64 electrons, and the two across it 0.74 each on average. These counts move charge from anions to cations, so they compare only between sites with like neighbours, and to about 0.03 electron. In our tests an imbalance of under 0.2 electron followed the gradient poorly.", "At La and Pd, a coarser mesh of k-points may change the gradient by up to a quarter, or by 0.04 × 10²¹ V/m² where it is small.", "Where the asymmetry is near 1, Vzz's sign and axis say little."]}, "run_times": {"this_property": ["Our DFT code, r²SCAN single point with electric field gradients, 2 runs (12 atoms): 12 s (360 k-points) and 18 s (756 k-points) on 16 vCPUs (AMD EPYC).", "Our DFT code, r²SCAN single point (12 atoms, 360 k-points): 18 s on 16 vCPUs (AMD EPYC).", "Together these used 13 vCPU-minutes."]}}